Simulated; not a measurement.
{"step": "TaF5* → TaF4* + F*", "covered_by": "Ta*, 25 in the cell, or 17.9 a nm²", "face": "Al₃Ta(110)", "about": "Part of a network of reactions for the thermal atomic layer deposition of Al3Ta on itself. The slab was cut from the crystal at rev-vdW-DF2's lattice (a = 3.846, c = 8.550 Å), and is 8.1 Å thick, with its lowest 57% of atoms held and Al outermost. In rev-vdW-DF2 it had the lowest surface energy of 23 endings of 9 low-index faces that aren't polar, each in its smallest cell, at chemical potentials midway between those of the film's equilibria with its two neighbouring solids. In rev-vdW-DF2's tests of this slab with Cl, CO and an adatom, a finer k-mesh than the energies' moved an energy of adsorption by up to 0.01 eV (0.7%), a wider cell (where the site was the same) by 0.01 eV (0.6%), and more held layers by 0.04 eV (2.3%), where the percentages are of those energies' mean size.", "method": "Plane-wave PAW DFT in our DFT code. rev-vdW-DF2 made the structures and vibrations, from starts that learned potentials proposed, and r²SCAN+rVV10, optB88-vdW and RPBE are single points on those structures. optB88-vdW is close kin to rev-vdW-DF2, so their agreement shows little. RPBE has no dispersion, so it binds large fragments too weakly, to the slab and to each other. A star marks what is adsorbed. Energies are electronic, with no zero-point energy unless they say so. PET-MAD ran with D3 dispersion. The slab is Al66Ta18, with its lowest 48 atoms held, in a cell of 1.40 nm² by 27.5 Å, with a dipole correction. Its k-mesh is 2×2 shifted for structures and 3×3 for energies, which are extrapolated from a Gaussian smearing of 0.2 eV. Each energy had a search for lower electronic states. rev-vdW-DF2's also tested for a magnet, and the other methods have spin only where it found one. In a bond or a structure the slab's atoms are marked (s) and the layer's (l), and z is from the slab's highest atom under the layer alone. Atoms count as bonded within 1.22 times the sum of their covalent radii plus 0.1 Å, and hollows of different stacking aren't told apart. Wavenumbers are with the slab held still, so by the reduced mass the stretch of a bond to one of its atoms is too low, by up to about half where that atom is much the lighter. The layer is held still too, so the stretch of a heavy atom's bond to one of its light atoms can be several times too low. The layer serves as the surface. Its atoms stay near their places in the lowest arrangement found in which all touch the slab, and none of the slab's moves by over about 1.8 Å. Each energy is taken against that layer alone. Whatever the equation names is added to the whole layer. Whether such a layer would form, or last at a process's temperature, isn't tested here. Each reactant and product is at its lowest found, in a cell of its own with the whole layer.", "the_layer_alone_in_rev-vdW-DF2": {"copies_by_their_bonds": {"Ta to 1 Al": 11, "Ta to 4 Al and 1 Ta": 6, "Ta to 5 Al": 6, "Ta to 2 Al": 2}, "contacts_of_bonding_length_between_copies": {"Ta–Ta": 77}, "it_rebuilds_the_face": "It moves atoms of the slab by up to about 1.1 Å."}, "search": "The learned potential PET-MAD began 18 scans and 40 guesses with the bonds half made, and refined the lowest. DFT tried 2 of its lowest paths, and a lower one may exist. Moves between sites are taken to be faster than the step.", "known_errors": ["Against 15 barriers of small molecules on Ru, Rh, Ir and NiAl, derived from measurements (three are those of functionals that match molecular beams, one of them RPBE), the mean absolute error was 0.41 eV (46% of the mean size) in rev-vdW-DF2, 0.50 (55%) in r²SCAN+rVV10, 0.35 (39%) in optB88-vdW and 0.16 (18%) in RPBE. On average rev-vdW-DF2 put the 7 from the gas 0.56 eV (77%) too low, the 5 splittings on the surface 0.29 eV (31%) too low and the 3 recombinations 0.28 eV (22%) too high. In rev-vdW-DF2, 29 differences between them of over 0.2 eV (0.87 on average) were 58% off, and 86% had the right sign. So rev-vdW-DF2 missed our pass mark (0.2 eV and 25%, with differences under 50% off and 85% right in sign). RPBE met it. Trends between faces are barely tested. No measured case had a halogen, a precursor or a large ligand, or was on Mo or a silicide.", "In all 26 whole reactions that were checked against tabulated enthalpies (of metal halides, carbonyls and RuO₄), all four methods put the way from the gaseous precursor to the film too far uphill, by a mean 1.6 to 1.9 eV a molecule (47% to 57% of the mean size). Their spread doesn't show this error, and how it's shared among the steps is unknown.", "That check is of clean faces. Among spectators only two values were checked, water's binding among O on Ru and CO's barrier to burning among O on Rh (with 0.44 of a layer, against the measured 0.5), and the mean absolute error was 0.18 eV (20% of the mean size) in rev-vdW-DF2, 0.33 (37%) in r²SCAN+rVV10, 0.18 (21%) in optB88-vdW and 0.27 (30%) in RPBE. These are too few for a pass.", "A lower arrangement may exist. A fragment that is no step's reactant has seldom had such a start.", "Of 161 random states and tops on covered faces, a search twice as long from another seed found one lower by over 0.1 eV for 29 (18%), by 1.12 eV at most, and only a higher one for 25. It found one for 1 of the 2 that had none.", "In 14 random cases with no spin in the narrower cells, VASP's r²SCAN+rVV10 gave the saddles' heights over their two ends within 0.008 eV of this program's on average (1.0% of their mean size), and 0.04 eV at worst."], "outcome": "The top is a saddle that was converged on DFT's forces, with a negative curvature along its mode. DFT relaxations from its two sides gave the structures before and after it. Those could stop at 0.05 eV/Å, so either may be a shelf and no true minimum.", "top_above_the_reactants_eV": {"covered": {"rev-vdW-DF2": 0.14, "r²SCAN+rVV10": 0.24, "optB88-vdW": 0.15, "RPBE": 0.11, "range": "0.13 eV, 81% of their mean size (0.10 eV without RPBE)"}, "clean": {"rev-vdW-DF2": 0.11, "r²SCAN+rVV10": 0.14, "optB88-vdW": 0.12, "RPBE": 0.07}}, "top_above_the_free_molecule_eV": {"covered": {"rev-vdW-DF2": -4.33, "r²SCAN+rVV10": -5.21, "optB88-vdW": -4.4, "RPBE": -2.82, "range": "2.39 eV, 57% of their mean size (0.88 eV without RPBE)", "signs": "agree"}, "clean": {"rev-vdW-DF2": -2.1, "r²SCAN+rVV10": -2.43, "optB88-vdW": -2.22, "RPBE": -0.81}}, "rise_of_the_top_from_the_clean_face_eV": {"rev-vdW-DF2": -2.23, "r²SCAN+rVV10": -2.78, "optB88-vdW": -2.17, "RPBE": -2.01, "range": "0.77 eV, 34% of their mean size (0.61 eV without RPBE)", "signs": "agree"}, "rates": {"about": "By transition-state theory, at kT/h over the highest in free energy of the top and the two sides, with no tunnelling, diffusion or count of equivalent paths. Where two fragments meet, a constant is per site, and is to be multiplied by both coverages. The adsorbate's atoms vibrate harmonically on a rigid slab, with imaginary modes and those under 50 cm⁻¹ raised to that, which understates the entropy of what is loosely bound. They leave out the layer's own vibrations and the entropy of its arrangements. The products apart have no energy here, so no rise to them is counted.", "°C": [200, 300, 400], "forward": {"rev-vdW-DF2_zero_point_change_to_the_top_eV": -0.01, "rev-vdW-DF2_prefactor_over_the_top_at_300_°C_per_s": "4.2e+12", "log10_rate_constant_per_s": {"rev-vdW-DF2": [11.2, 11.5, 11.7], "r²SCAN+rVV10": [10.2, 10.6, 10.9], "optB88-vdW": [11.1, 11.3, 11.5], "RPBE": [11.5, 11.7, 11.9], "range": [1.3, 1.1, 1.0], "range_without_RPBE": [1.0, 0.9, 0.8]}}, "from_the_gas": {"about": "Of an ideal gas that is trapped at every collision, and then either leaves or takes this step, on 15 sites a nm².", "collisions_per_site_and_s_at_10_Pa": [4900.0, 4400.0, 4100.0], "log10_chance_per_collision": {"rev-vdW-DF2": [0.0, 0.0, 0.0], "r²SCAN+rVV10": [0.0, 0.0, 0.0], "optB88-vdW": [0.0, 0.0, 0.0], "RPBE": [0.0, 0.0, 0.0], "range": [0.0, 0.0, 0.0], "range_without_RPBE": [0.0, 0.0, 0.0]}}}, "in_rev-vdW-DF2": {"apart": {"TaF5*": "Ta to 6 Ta; F to 1 Ta (×5)"}, "along_the_path": {"before": {"eV_against_the_top_on_the_structures_mesh": -0.05, "parting_Ta1–F6_Å": 2.18, "bonded": "Ta to 7 Ta; F to 1 Ta (×5)"}, "top": {"eV_against_the_top_on_the_structures_mesh": 0.0, "parting_Ta1–F6_Å": 2.55, "bonded": "Ta to 7 Ta; F to 1 Ta (×5)"}, "after": {"eV_against_the_top_on_the_structures_mesh": -0.76, "parting_Ta1–F6_Å": 4.46, "bonded": "Ta to 5 Ta; F to 1 Ta (×4); F to 2 Ta"}}, "at_the_top": {"bonds_to_the_slab_Å": {"Ta1–Ta(l)": [2.9, 2.95, 3.02, 3.18, 3.23, 3.59, 3.6], "F2–Ta(l)": [2.1], "F3–Ta(l)": [2.1], "F4–Ta(l)": [2.07], "F5–Ta(l)": [2.11], "F6–Ta(l)": [2.01]}, "own_bonds_Å": {"Ta1–F2": 2.05, "Ta1–F3": 2.07, "Ta1–F4": 2.13, "Ta1–F5": 2.08, "Ta1–F6": 2.55}, "bader_charge_e": -2.13, "bader_charges_e": {"Ta1": 1.48, "F2": -0.72, "F3": -0.72, "F4": -0.72, "F5": -0.72, "F6": -0.74}, "work_function_eV": {"the_layer_alone": 4.11, "with_it": 4.27}, "wavenumbers_cm-1": "103i 77 82 122 128 188 211 252 281 304 325 352 375 406 408 421 440 449", "structure_Å": "Ta1 0.00 0.00 3.41; F2 0.60 -1.91 3.84; F3 0.83 1.83 3.94; F4 -1.58 1.36 3.86; F5 -1.68 -1.16 3.85; F6 2.39 -0.13 4.29; Ta(l) -1.85 2.15 1.97; Ta(l) 0.89 2.48 1.94; Ta(l) 1.27 -2.15 1.86; Ta(l) 3.45 -0.74 2.69; Ta(l) 2.15 0.36 0.56; Ta(l) -0.57 0.03 0.56; Ta(l) -2.10 -1.98 1.95"}}, "doubts": ["Some of these results are doubtful; see the notes after them."], "notes_on_the_results": {"doubts": ["In rev-vdW-DF2 1 of 4 starts of TaF5* didn't stay as they were. The lowest of those became TaF4* + F*, 0.38 eV below the given state, which may be short-lived.", "On PET-MAD 34 of 112 starts of TaF5* broke up, so it may split as it lands. Its state is only the lowest that stayed whole."]}, "run_times": ["a search for a fragment's layers with the learned potential PET-MAD (114 atoms): 4,065 s on 16 vCPUs (AMD EPYC).", "anneals by molecular dynamics, and relaxations with a learned potential, and not DFT (109 atoms): 120 s on one shared H100.", "relaxations with a learned potential, and not DFT (109 atoms): 1 s on one shared H100.", "rev-vdW-DF2 relaxation of a slab in our DFT code, 2 runs (109 atoms): 91 to 478 s each on 16 vCPUs (AMD EPYC).", "rev-vdW-DF2 single point on a slab in our DFT code, with a search for lower electronic states, 4 runs (109 to 115 atoms): 120 to 1,831 s each on 16 vCPUs (AMD EPYC, Intel Xeon).", "a search for a fragment's poses with the learned potential PET-MAD (115 atoms): 1,623 s on 16 vCPUs (Intel Xeon).", "a search for a step's saddles with the learned potential PET-MAD (115 atoms): 681 s on 16 vCPUs (Intel Xeon).", "rev-vdW-DF2 search for a saddle and its ends in our DFT code, with the learned potential PET-MAD choosing the steps (115 atoms): 943 s on 16 vCPUs (AMD EPYC).", "r²SCAN+rVV10 single point on a slab in our DFT code, with a search for lower electronic states, 2 runs (109 to 115 atoms): 425 to 705 s each on 16 vCPUs (AMD EPYC, Intel Xeon).", "optB88-vdW single point on a slab in our DFT code, with a search for lower electronic states, 2 runs (109 to 115 atoms): 168 to 207 s each on 16 vCPUs (Intel Xeon).", "RPBE single point on a slab in our DFT code, with a search for lower electronic states, 2 runs (109 to 115 atoms): 105 to 157 s each on 16 vCPUs (AMD EPYC, Intel Xeon).", "rev-vdW-DF2 force constants of an adsorbate by finite differences in our DFT code (115 atoms): 1,631 s on 16 vCPUs (Intel Xeon)."]}